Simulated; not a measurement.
{"formula": "Pt7Cu", "space_group": "Fm-3m", "property": "dilute substitutional solute", "of": {"solute": "Si"}, "method": {"name": "r²SCAN supercell, relaxed in a fixed cell and corrected for its strain", "program": "dft", "known_error": "In pure non-magnetic metals, plain r²SCAN missed 22 measured heats of solution by 0.13 eV on average and up to 0.5, 32 changes of volume by 0.6 Å³ and up to 3.8, with transition metals' the worst, and 18 bindings with a vacancy by 0.07 eV and up to 0.2, and all three heats at saturation were 0.3 to 0.7 eV too high; no compound was checked."}, "notes": ["One atom of Si took the place of one of Pt or Cu in a supercell of 48 atoms that repeats every 9.6 Å, and the atoms were relaxed in the fixed cell. Each of three unlike sites was calculated.", "An element's sites are numbered in the order in which the structure lists them.", "The values leave out spin–orbit coupling."], "values": {"replaces": "Pt", "site": ["Pt", "4a", 0, 0, 0], "heat_of_solution_from_its_element_eV": -1.22, "chemical_potential_of_the_replaced_atom_for_that_heat_from_its_element_eV": -0.02, "heat_of_solution_at_saturation_eV": 1.14, "change_of_volume_Å3_per_solute_atom": -3.2}, "structure": {"cell": {"a": 7.806}, "sites": [["Pt", "4a", 0, 0, 0], ["Pt", "24d", 0, 0.25, 0.25], ["Cu", "4b", 0.5, 0.5, 0.5]], "relaxed_in": "r²SCAN", "starting_structure": "a measured one from the Crystallography Open Database"}, "ground_state": {"method": "r²SCAN", "program": "dft", "energy_above_hull_meV_per_atom": 0, "magnetic_order": "none"}, "notes_on_the_results": {"notes": ["Its heat of solution on Pt1 is −1.22 eV, counted from Si (space group Fd-3m), so dissolving it gives off heat. That is for the growth of the host that favours the solute most, with a chemical potential, counted from the element at 0 K, of −0.02 eV for Pt, in equilibrium with solid Pt₃Cu from Alexandria. The heat would be −1.19 eV on Cu and −1.12 eV on Pt2, in the growth that favours each. So those differences needn't be site preferences. The Si prefers the site of Pt1 to that of Cu by 0.19 eV where the host is grown poorest in Pt, and the site of Pt1 to that of Cu by under 0.01 eV where it is poorest in Cu. At saturation the heat on Pt1 is 1.14 eV, with chemical potentials, counted from the elements at 0 K, of −2.35 eV for Si and −0.02 eV for Pt, in equilibrium with solid Pt₃Cu from Alexandria and solid Pt₅Si₂ from our own calculations. That heat depends on how stable solid Pt₃Cu and solid Pt₅Si₂ really are, for which only a predicted structure was used. The higher the heat at saturation, the less dissolves.", "With the Si on Pt1, relaxing moves the nearest atoms: 12 Pt by 0.05 Å inwards on average. The Si stays on the site, and as nearest neighbours has 12 Pt at 2.69 to 2.72 Å. By the cell's stress and the host's bulk modulus, each atom of Si would shrink the crystal by 3.2 Å³, or 21% of a mean atom's volume. This state has no moments, and no run started with one on the solute.", "On Cu the Si would change the volume by +0.7 Å³, and has 12 Pt at 2.74 Å. On Pt2 it would change the volume by −2.7 Å³, and has 10 Pt at 2.67 to 2.78 Å and 2 Cu at 2.81 Å.", "No site between the atoms was calculated. Each cell was relaxed again after the Si had been pushed 0.3 Å off its place, so that no symmetry could hold it. That gained no more than 0.02 eV. A lower form may still have been missed. Zero-point motion and the entropy of vibrations are left out."]}, "run_times": {"this_property": ["Choice of a supercell: 3 s on 16 vCPUs (AMD EPYC).", "r²SCAN single point (8 atoms, 1,296 k-points): 54 s on 4 vCPUs (AMD EPYC).", "r²SCAN single point, 2 runs (8 atoms, 1,296 k-points): 42 s each on 4 vCPUs (AMD EPYC).", "r²SCAN single point, 6 runs (48 atoms): from 52 s (3×3×3 k-mesh, spin-polarised) to 1.8 min (6×6×6 k-mesh) on 16 vCPUs (AMD EPYC), summing to 7.5 min.", "r²SCAN relaxation in a fixed cell, 9 runs (48 atoms, 3×3×3 k-mesh): from 25 s (4 steps) to 84 s (5 steps) on 16 vCPUs (AMD EPYC), summing to 7.4 min.", "Together these used 4.1 vCPU-hours.", "Its runs, timed or not, include those on the perfect crystal, but not any shared ones behind its elements' energies and its competing phases."]}}